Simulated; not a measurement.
{"film": "amorphous In–Ga–Zn oxide (In:Ga:Zn = 3:1:1)", "defect": "an oxygen vacancy", "method": "Plane-wave PAW DFT in VASP 6.6.1, with the potentials In_d, Ga_d_GW, Zn, O and H, at 450 eV, in a periodic amorphous cell of about 72 metal atoms, made self-consistent at the one k-point (¼, ¼, ¼). Each run begins with a rough one in PBEsol, which in a charged cell gives a BRMIX warning, as it starts from neutral atoms. Every run is a single point at a structure that r²SCAN relaxed in our DFT code, in a cell that a learned potential had quenched. A defect's structure is a minimum from a search about one site. It needn't be the lowest there, nor its charge the stable one. The cell has one defect for about 100 O, and a uniform background cancels any charge. Its O are matched to the perfect film's by the least movement, which also names any vacant site, and a distance from the defect is from the nearest of that site and its H. r²SCAN and LAK are meta-GGAs, and HSE06 is a screened hybrid. A hyperfine coupling, as ESR or ENDOR sees it, is between the cell's one unpaired electron and a nucleus, with the atoms at rest, scalar relativity and no spin–orbit coupling. It has an isotropic (Fermi contact) part and a dipolar one, and its principal values include both. The core's polarisation is included for O, and left out for the metals. The nuclear g-factors are 5.586 for ¹H, −0.758 for ¹⁷O, 1.231 for ¹¹⁵In, 1.344 for ⁶⁹Ga and 0.350 for ⁶⁷Zn, from PySCF's table. An atom's spin is that within its own sphere, so the atoms' spins add up to less than one, and H's small sphere holds only about 37% of a neutral H atom's. The spread is the share of the atoms over which the spin lies, by the participation ratio of their spins' sizes. The pattern's standard deviation is that in field of all the ESR lines together, resolved splittings included, from the couplings of all the cell's In, Ga and H, taken as those isotopes, over all directions, at a g of 2 and in a much greater field. It isn't one line's width, and where one nucleus gives most of it, ESR may see separate lines. In, Ga and Zn count as bonded to O within 2.65, 2.35 and 2.5 Å, and to H within 2.45, 2.2 and 2.25, and H to O within 1.3.", "film's_making": "The film is modelled by 8 cubic, periodic and stoichiometric cells of 168 atoms, with no surface and no hydrogen of their own. A learned potential cooled each from a melt, at 10 K/ps from 1,900 to 700 K, at no pressure. r²SCAN relaxed the cells to zero pressure, though a cube keeps a shear stress of about 1 GPa, and aged them: it put a vacancy (neutral, and +2) or a proton at each O, or a hydride beside each metal atom, relaxed, undid that and relaxed again, and kept any form that was over 0.04 eV lower with no O–O or metal–metal bond. A wider search can still find lower ones. A sputtered or ALD film isn't made so, and its structure may differ.", "known_errors": "Such a form is almost never the stable one, and many sites have none. Of about 2,100, 99% lay over the mean of the two neighbouring charges in HSE06, and a neutral H atom by 1.7 to 3.2 eV. In eight small radicals in r²SCAN, each element's largest principal values were on average within 3% of those of PySCF with all electrons. In another, whose spin lies in a p orbital of O, r²SCAN's isotropic part there was 50% too large, and HSE06's 4%. At a Zn with spin in its d shell, the core's term that is left out can exceed the isotropic coupling. In six defects' cells in r²SCAN, four k-points moved the largest isotropic coupling by at most 3%, though in three the gap closed, so a larger cell, which wasn't tried, might not hold the electron so. LAK's and HSE06's values are at r²SCAN's structure, and would differ at their own. No second code has repeated a film.", "lab_check": "Against the largest principal values at ten nuclei, of interstitial Zn in ZnSe, H in CaF₂, muonium in MgO and the radicals ZnH, GaO and InO, HSE06's median miss was 5%, with eight within 30%, which passes our bars of 15% and three quarters. r²SCAN's was 5%, and LAK's 6%. But the only Ga and In among them, in GaO and InO, were 46 and 68% too small in HSE06, 30 and 44% in r²SCAN, and 10 and 12% in LAK. We found no measured coupling of a vacancy, or in a film.", "series": "Hyperfine couplings: oxygen vacancies in amorphous In–Ga–Zn oxide (In:Ga:Zn = 3:1:1)", "cell": {"name": "cell 7, site 113", "atoms_with_no_defect": "In42 Ga14 Zn14 O98", "side_Å": 12.91, "film's_density_g/cm³": 6.27}, "charge": "+1", "metals_about_the_vacant_site_in_the_perfect_film": "In2Ga", "atoms_within_4_Å_of_the_defect_or_described_below,_by_their_numbers_in_this_cell,_xyz_in_Å": "the vacant site: 0.00 0.00 0.00; Ga 48: 0.99 -0.44 -1.47; In 36: -1.06 1.61 -0.65; O 87: -0.32 0.98 2.25; O 135: 1.15 -2.22 -0.49; O 160: 0.50 1.51 -2.19; O 121: -1.92 -1.96 -0.93; In 2: 0.51 -1.06 2.70; O 117: 2.73 -0.03 -1.11; O 132: -0.90 -2.25 1.70; O 100: 2.30 0.33 2.08; O 155: 0.19 3.14 0.29; In 6: 1.37 2.23 2.01; O 109: -2.82 1.67 0.39; O 75: 0.42 -1.49 -2.93; Zn 61: -2.62 -1.53 1.36; Ga 52: -1.47 -1.77 -2.72; In 38: -0.52 -3.54 -0.03; In 3: 2.90 -2.44 0.69; In 9: 1.65 3.30 -1.43; O 159: 2.88 2.71 0.48; Zn 68: 0.32 1.88 -4.17; In 37: 4.05 -0.81 -2.51", "electrons": "one more than O²⁻, OH⁻, H⁻ and H₂ need", "spin's_spread": {"r²SCAN": 0.057, "LAK": 0.055, "HSE06": 0.048}, "atom_with_the_most_spin_in_its_sphere": {"r²SCAN": "O 160", "LAK": "In 36", "HSE06": "In 36"}, "nuclei,_which_are_any_H_and_the_atoms_with_the_most_spin_or_contact_density": [{"nucleus": "¹¹⁵In of atom 36", "neighbours": "O at 2.04, 2.19, 2.20 and 2.26 Å; nearest metal Ga at 3.02 Å", "from_the_defect_Å": 2.04, "in_the_perfect_film": "O at 2.03, 2.07, 2.15, 2.31 and 2.35 Å; nearest metal Ga at 3.04 Å", "moved_from_there_Å": 0.25, "spin_in_s,_p_and_d": {"r²SCAN": "0.065 0.044 0.011", "LAK": "0.069 0.050 0.009", "HSE06": "0.077 0.045 0.012"}, "isotropic_coupling_MHz": {"r²SCAN": 1990, "LAK": 1971, "HSE06": 2191}, "principal_values_MHz": {"r²SCAN": [1938, 1942, 2090], "LAK": [1914, 1916, 2083], "HSE06": [2136, 2137, 2301]}}, {"nucleus": "¹⁷O of atom 160", "neighbours_(and_how_many_O_each_metal_has)": "Zn at 2.03 Å (4 O), Ga at 2.14 Å (4 O), In at 2.20 Å (4 O), In at 2.26 Å (6 O)", "from_the_defect_Å": 2.7, "in_the_perfect_film": "Ga at 1.99 Å (4 O), Zn at 2.00 Å (4 O), In at 2.24 Å (6 O), In at 2.35 Å (5 O)", "moved_from_there_Å": 0.04, "spin_in_s,_p_and_d": {"r²SCAN": "0.018 0.103 0.000", "LAK": "0.018 0.109 0.000", "HSE06": "0.020 0.106 0.000"}, "isotropic_coupling_MHz": {"r²SCAN": -162, "LAK": -164, "HSE06": -173}, "principal_values_MHz": {"r²SCAN": [-141, -143, -202], "LAK": [-145, -145, -203], "HSE06": [-150, -152, -216]}}, {"nucleus": "⁶⁹Ga of atom 48", "neighbours": "O at 1.83, 1.88, 2.03 and 2.14 Å; nearest metal In at 3.02 Å", "from_the_defect_Å": 1.83, "in_the_perfect_film": "O at 1.83, 1.83, 1.90 and 1.99 Å; nearest metal In at 3.04 Å", "moved_from_there_Å": 0.18, "spin_in_s,_p_and_d": {"r²SCAN": "0.052 0.053 0.006", "LAK": "0.053 0.052 0.006", "HSE06": "0.054 0.054 0.007"}, "isotropic_coupling_MHz": {"r²SCAN": 1014, "LAK": 1040, "HSE06": 1017}, "principal_values_MHz": {"r²SCAN": [977, 979, 1087], "LAK": [997, 1002, 1121], "HSE06": [979, 982, 1091]}}, {"nucleus": "¹⁷O of atom 109", "neighbours_(and_how_many_O_each_metal_has)": "Zn at 1.95 Å (4 O), In at 2.04 Å (4 O), In at 2.11 Å (6 O)", "from_the_defect_Å": 3.3, "in_the_perfect_film": "Zn at 1.93 Å (4 O), In at 2.03 Å (5 O), In at 2.08 Å (6 O)", "moved_from_there_Å": 0.1, "spin_in_s,_p_and_d": {"r²SCAN": "0.004 0.041 0.000", "LAK": "0.004 0.045 0.000", "HSE06": "0.005 0.042 0.000"}, "isotropic_coupling_MHz": {"r²SCAN": -35.5, "LAK": -36.7, "HSE06": -36.9}, "principal_values_MHz": {"r²SCAN": [-27.4, -27.6, -51.5], "LAK": [-28.5, -28.9, -52.8], "HSE06": [-28.5, -28.6, -53.5]}}, {"nucleus": "⁶⁷Zn of atom 68", "neighbours": "O at 2.03, 2.03, 2.04 and 2.09 Å; nearest metal Zn at 3.14 Å", "from_the_defect_Å": 4.59, "in_the_perfect_film": "O at 2.00, 2.03, 2.03 and 2.08 Å; nearest metal Zn at 3.10 Å", "moved_from_there_Å": 0.06, "spin_in_s,_p_and_d": {"r²SCAN": "0.009 0.006 0.002", "LAK": "0.009 0.006 0.002", "HSE06": "0.009 0.006 0.002"}, "isotropic_coupling_MHz": {"r²SCAN": 41.6, "LAK": 37.7, "HSE06": 38.7}, "principal_values_MHz": {"r²SCAN": [40.1, 40.5, 44.3], "LAK": [36.1, 36.5, 40.5], "HSE06": [37.3, 37.5, 41.3]}}, {"nucleus": "¹¹⁵In of atom 37", "neighbours": "O at 2.08, 2.08, 2.11, 2.28, 2.37 and 2.60 Å; nearest metal Zn at 3.09 Å", "from_the_defect_Å": 4.84, "in_the_perfect_film": "O at 2.06, 2.09, 2.12, 2.22 and 2.41 Å; nearest metal Zn at 3.06 Å", "moved_from_there_Å": 0.06, "spin_in_s,_p_and_d": {"r²SCAN": "0.005 0.001 0.000", "LAK": "0.004 0.001 0.000", "HSE06": "0.004 0.001 0.000"}, "isotropic_coupling_MHz": {"r²SCAN": 143, "LAK": 120, "HSE06": 124}, "principal_values_MHz": {"r²SCAN": [142, 142, 146], "LAK": [118, 118, 123], "HSE06": [123, 123, 127]}}], "ESR_pattern's_standard_deviation_mT": {"whole": {"r²SCAN": 209.7, "LAK": 207.5, "HSE06": 229.6}, "without_the_nucleus_that_adds_most": {"r²SCAN": 47.1, "LAK": 45.7, "HSE06": 45.8}}, "run_times": ["r²SCAN single point with spin, and hyperfine couplings, in VASP (167 atoms): 1,582 s on 16 vCPUs (Intel Xeon).", "LAK single point with spin, and hyperfine couplings, in VASP (167 atoms): 1,269 s on 16 vCPUs (Intel Xeon).", "HSE06 single point with spin, and hyperfine couplings, in VASP (167 atoms): 3,092 s on 32 vCPUs (Intel Xeon)."]}